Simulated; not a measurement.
{"formula": "La10Ge3Sb3", "space_group": "P-62m", "property": "Bader charges", "method": {"name": "r²SCAN, with Bader's analysis of the density", "program": "our DFT code", "known_error": "In our tests on over 100 crystals, our DFT code's and VASP's mean charges of an element differed by 0.01 e in the median, and by about 0.3 e at most, in perchlorates, where our DFT code's match a calculation with all the electrons."}, "notes": ["Sites are numbered by element in the order of the structure's list, and are given only where an element's atoms differ by 0.05 e or more.", "A Bader charge is not an oxidation state: in a salt it's usually smaller, and in an alloy it also counts how the atoms share the space.", "Our own script averages the atoms' charges, and gives any maximum of the density on a bond between two like atoms of a non-metal or metalloid to those atoms.", "Electrons between the atoms, as in an electride, count as an atom's unless the density has a maximum there.", "The values leave out spin–orbit coupling.", "The remaining notes are on the crystal's structure and ground state.", "r²SCAN can give a metal moments that are too large, or that the real one lacks, and can choose the wrong order."], "structure": {"cell": {"a": 9.408, "c": 6.688}, "sites": [["La", "3f", 0.2632, 0, 0], ["La", "3g", 0.7367, 0, 0.5], ["La", "4h", "1/3", "2/3", 0.2404], ["Ge", "3f", 0.6227, 0, 0], ["Sb", "3g", 0.3835, 0, 0.5]], "relaxed_in": "r²SCAN", "starting_structure": "a calculated one from the Alexandria database"}, "values": {"mean_charges_e": {"La": 1.14, "Ge": -1.93, "Sb": -1.81}, "charges_of_unlike_sites_e": {"La1": 1.21, "La2": 1.16, "La3": 1.06}, "mean_basin_volumes_Å3": {"La": 27.9, "Ge": 36.8, "Sb": 40.2}, "electrons_outside_the_atoms_per_formula_unit": 0.12}, "ground_state": {"method": "r²SCAN", "program": "our DFT code", "energy_above_hull_meV_per_atom": 56, "magnetic_order": "ferromagnetic"}, "notes_on_the_results": {"notes": ["The density has maxima away from the nuclei, whose 0.12 electrons per formula unit belong to no atom."]}, "run_times": {"this_property": ["Our DFT code, r²SCAN single point with Bader charges (16 atoms, 216 k-points, spin-polarised): 3.2 min on 16 vCPUs (Intel Xeon)."]}}